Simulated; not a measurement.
{"formula": "RhPt2Cu8", "space_group": "C2/m", "property": "orbital make-up of the electronic states", "method": {"name": "r²SCAN, with Löwdin's projections of the states", "program": "our DFT code", "known_error": "In our tests on 61 crystals, our DFT code and VASP agreed within 0.05 eV on a centre and 1 point on a share nine times in ten, but another choice of orbitals often changes a share by 10 to 60% of itself, and typically moves a centre by 0.1 eV, or by 0.3 for an early metal's d and 0.7 for a metal's p."}, "notes": ["Our DFT code projects the states on free atoms' orbitals, made orthogonal by Löwdin's method, and our own script averages over energy, so counts and shares are approximate.", "A shell's centre is the mean energy of the middle 80% of its filled states, over all its element's atoms, and its marks are the means around their 10% and 90% points. Its count includes its share of the bonds, so a formally empty shell has one too.", "Energies are from the Fermi level, and states are counted down to −12 eV. A shell may have gaps between its marks, so its centre is a mean and needn't be a level. Weight in a distant band can pull a mark far out, and the centre too.", "Densities of states are of both spins, and are converged to about 5%, except beside narrow peaks and in dips. Those at the Fermi level are averaged over about 0.1 eV, so beside a steep edge they take in its tail.", "The rest of the states lies in shells that aren't named, such as most elements' outer s, or in no orbital, as between the atoms. Most metals' empty p shells aren't projected on, so their neighbours' counts and shares take in part of that weight.", "These states are calculated without spin–orbit coupling, which would split Pt 5d."], "structure": {"cell": {"a": 13.162, "b": 3.749, "c": 5.761, "beta": 104.88}, "sites": [["Rh", "2a", 0, 0, 0], ["Pt", "4i", 0.2753, 0, 0.355], ["Cu", "4i", 0.0879, 0, 0.4572], ["Cu", "4i", 0.1792, 0, 0.9088], ["Cu", "4i", 0.3641, 0, 0.8245], ["Cu", "4i", 0.4586, 0, 0.2747]], "relaxed_in": "r²SCAN", "starting_structure": "a calculated one from the Alexandria database"}, "values": {"filled_shells": {"Rh 4d": {"electrons_per_atom": 8.7, "centre_eV": -2.09, "lower_mark_eV": -4.6, "upper_mark_eV": -0.4}, "Pt 5d": {"electrons_per_atom": 9.2, "centre_eV": -3.26, "lower_mark_eV": -5.5, "upper_mark_eV": -0.8}, "Cu 3d": {"electrons_per_atom": 9.8, "centre_eV": -2.68, "lower_mark_eV": -4.3, "upper_mark_eV": -1.2}}, "states_at_the_fermi_level_per_eV_per_atom": 0.36, "mean_states_per_eV_per_atom_in_ranges_from_the_fermi_level": {"−1.5 to 0 eV": 1.26, "−0.3 to 0 eV": 0.5, "0 to 0.3 eV": 0.33, "0 to 1.5 eV": 0.31}, "shares_at_the_fermi_level_percent": {"Cu 3d": 27, "Rh 4d": 24, "Pt 5d": 19, "the rest": 30}, "states_at_the_fermi_level_per_eV_per_atom_of_its_element": {"Rh 4d": 0.95, "Pt 5d": 0.37, "Cu 3d": 0.13}}, "ground_state": {"method": "r²SCAN", "program": "our DFT code", "energy_above_hull_meV_per_atom": 52, "magnetic_order": "none"}, "notes_on_the_results": {"notes": ["Within 1.5 eV of the Fermi level the density of states, per eV and atom and averaged over about 0.1 eV, is highest (2.16) at the lower end of that range. Within 1.5 eV of the Fermi level it is lowest (0.27) at the upper end of that range."]}, "run_times": {"this_property": ["Our DFT code, r²SCAN single point with density of states (11 atoms, 700 k-points, 3,888-point k-mesh for the density of states): 2.9 min on 16 vCPUs (Intel Xeon)."]}}